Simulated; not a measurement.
{"material": "amorphous Y₂O₃", "defect": "Al in place of Y", "method": "These results are calculated by density functional theory, in the hybrid HSE06 unless a key names another functional. The film is modelled by 6 periodic cells, with no surface, which were chosen from 12 for a low energy and a wide gap. First the learned potential PET-MAD-S 1.6 quenched them from the melt at about 600 K/ps, with springs to keep hot anions from pairing. r²SCAN then aged each by keeping whichever of over 100 local disturbances lowered it, and r²SCAN+rVV10 relaxed it to zero stress. Plain r²SCAN then relaxed its atoms once more. Each site is a random Y atom of a cell. The film only relaxes about the defect, and isn't melted or annealed with it, so an impurity that was there during growth may be bonded otherwise. Our plane-wave PAW DFT code relaxed each charge at fixed volume and spin, first in r²SCAN (500 eV) from distorted starts and from the neighbouring charges' structures, and then in HSE06 (450 eV) from the best of those, at the k-point (¼, ¼, ¼), with Γ too for the band edges. Spin–orbit coupling and zero-point motion are left out. Charged cells have Kumagai and Oba's correction, and vertical levels that of Gake et al., both in our own code, with the film's dielectric constants from perturbation theory in r²SCAN, at Γ in one to three of its cells.", "known_error": "In our tests, mostly on vacancies, H and main-group guests in oxides and nitrides, a site's thermodynamic level in HSE06 moved by 0.05 eV in VASP at the same structures (root mean square), by 0.2 in a cell four times as large, and by 0.2 with 60% more starts, which moved a mean of six sites by 0.1. Most hardly moved, and a few by 1 eV or more. Those starts moved HSE06's vertical levels by 0.4 eV, and formation energies in both HSE06 and r²SCAN by 0.2, apart from two sites in Si₃N₄. Where we compared them, HSE06's gaps of such cells lay from about 1.5 eV under measured ones (SiO₂ and AlN) to about 1 over (Nb₂O₅), so whether a level near an edge is in a real film's gap isn't settled.", "check_against_measurements": "In HSE06, eleven vertical levels in amorphous oxides were 0.9 eV from measured absorption, photoemission and detrapping energies (root mean square), which misses our bar of 0.6, though an absorption also has the attraction that these leave out. The error in a change was 1.2 eV, against 2.1 for predicting none. HSE06's thermodynamic levels in two silicate glasses failed against redox potentials in melts: under 80% of pairs were in order, and changes were worse than predicting none. A melt compensates each charge and these cells don't, and the errors follow the defect's charge, by about 1 eV for each unit.", "definitions": "A level is the Fermi level at which two relaxed charges are equal in energy, whatever barrier lies between them. A vertical level keeps the atoms of its first charge, and has no attraction between electron and hole. Each method's edges are its own highest filled and lowest empty levels of the same cell with nothing added. They can be tail states, and they and the film's own traps can lie on the miscoordinated atoms that a fast quench leaves. U is the level at which a charge gains an electron less that at which it loses one. It is given only at sites where every carrier is on or beside the defect, and the spin on the Al changes in both steps with no bond between anions made or broken, so its mean needn't be the difference of the mean levels. A carrier counts as spread if under about half of it lies in a sphere of 15 atoms' volume. So small a cell can't hold a shallow, hydrogen-like state. A state with no unpaired electron is spin-restricted. Each method has its own state of each charge, which is the lowest that it found, except that one with a spread carrier has to be 0.7 eV lower to count, and one with a carrier trapped elsewhere 0.5 eV. Charges that weren't tried can be lower, as the film itself can trap further carriers. A bond is any contact within 0.45 Å of the covalent radii's sum that no third atom bridges at over 80°. Formation energies have the Fermi level at the method's own valence edge, and exchange atoms with fcc Al and hcp Y. They leave out what the glass itself gained, where undoing the defect shows a gain. If the Al held all the change, its formal valence would be the charge plus 3. An atom's spin or share is that in its Voronoi cell.", "charges_tried": ["+1", "0", "−1"], "site": "2 of 6", "place_angstrom": [5.47, 3.79, 1.54], "bonds_of_the_Y_that_was_there_in_r2scan": "O at 2.22, O at 2.23, O at 2.24, O at 2.25, O at 2.39, O at 2.44, O at 2.93 Å", "the_host_cells_atoms_by_number_of_bonds_in_r2scan": {"O": {"3": 4, "4": 47, "5": 11, "6": 1}, "Y": {"5": 3, "6": 27, "7": 12}}, "structure_before_relaxing_made_from_the_r2scan_host": {"lattice_angstrom": [[11.455, 0.092, 0.089], [0.092, 11.572, -0.126], [0.09, -0.124, 11.455]], "positions_angstrom": {"O1": [4.15, 7.59, 1.45], "O2": [3.32, 0.15, 6.39], "O3": [8.5, 4.75, 6.51], "O4": [3.83, 10.41, 1.2], "O5": [8.92, -0.12, 9.25], "O6": [6.04, 8.79, 7.03], "O7": [9.26, 0.54, 0.74], "O8": [3.21, 8.21, 4.24], "O9": [7.37, 13.41, 3.68], "O10": [1.26, 9.61, 11.35], "O11": [6.5, 11.57, 6.21], "O12": [5.16, 11.05, 3.72], "O13": [8.3, 5.73, 9.24], "O14": [3.01, 2.7, 5.67], "O15": [9.29, 10.28, 6.3], "O16": [1.17, 6.9, 1.52], "O17": [6.45, 7.54, 3.89], "O18": [9.6, 9.3, 11.13], "O19": [0.4, 8.62, 5.49], "O20": [8.01, 2.88, 9.54], "O21": [9.29, 7.41, 6.0], "O22": [3.98, 9.68, 9.86], "O23": [5.86, 2.96, 6.08], "O24": [5.26, 3.22, 8.71], "O25": [3.63, 4.9, 2.21], "O26": [6.92, 2.19, 1.05], "O27": [11.32, 3.53, 6.54], "O28": [2.97, 9.13, 7.36], "O29": [8.6, 8.38, 8.49], "O30": [8.04, 9.95, 3.77], "O31": [5.69, 5.8, 7.68], "O32": [11.65, 6.33, 7.05], "O33": [6.07, 7.44, 9.97], "O34": [3.59, 5.32, 4.93], "O35": [9.76, 6.69, 3.42], "O36": [2.46, 3.6, 8.33], "O37": [0.7, 0.8, 0.2], "O38": [7.3, 8.3, 1.05], "O39": [4.67, 4.47, 11.12], "O40": [4.44, 2.32, 3.11], "O41": [-0.59, 4.27, 9.55], "O42": [10.25, 3.59, 0.99], "O43": [6.17, 0.18, 9.04], "O44": [7.22, 5.12, 11.94], "O45": [0.8, 5.19, 4.1], "O46": [1.7, 10.59, 3.31], "O47": [2.89, 6.92, 9.91], "O48": [2.9, 0.8, 9.14], "O49": [0.15, 7.43, 9.55], "O50": [6.61, 10.89, 0.46], "O51": [6.46, 4.93, 3.2], "O52": [9.55, 3.8, 3.85], "O53": [9.9, 0.8, 3.59], "O54": [0.5, 0.48, 5.97], "O55": [8.9, 1.73, 6.65], "O56": [0.16, 10.06, 8.44], "O57": [1.88, 4.11, 11.0], "O58": [9.65, 6.49, 0.62], "O59": [10.59, 9.57, 2.28], "O60": [4.03, 1.57, 0.29], "O61": [0.95, 2.18, 3.07], "O62": [2.92, 6.2, 7.37], "O63": [-0.2, 1.56, 8.88], "Y64": [9.75, 3.48, 7.99], "Y65": [6.03, 9.42, 4.78], "Y66": [4.6, 6.49, 3.45], "Y67": [7.4, 3.78, 4.8], "Y68": [0.33, 2.67, 10.79], "Y69": [7.76, 6.56, 2.3], "Y70": [6.23, 4.97, 9.73], "Y71": [1.9, -1.37, 5.56], "Y72": [1.86, 8.81, 9.34], "Y73": [1.27, 5.49, 8.82], "Y74": [7.63, 10.21, 7.83], "Y75": [5.14, 0.53, 1.92], "Y76": [10.67, 8.26, 7.6], "Y77": [8.28, 7.58, 10.51], "Y78": [7.5, 0.82, 10.76], "Y79": [4.35, 10.89, 8.0], "Y80": [6.79, 1.95, 7.79], "Y81": [10.51, 11.75, 7.42], "Y82": [4.1, 4.32, 6.89], "Y83": [-0.35, 5.28, 2.22], "Y84": [9.95, 8.81, 4.38], "Y85": [8.99, 4.65, -0.48], "Y86": [1.83, 1.78, 7.3], "Y87": [1.93, 6.74, 5.53], "Y88": [11.24, 8.05, 11.92], "Y89": [11.06, 2.31, 4.8], "Y90": [4.47, 7.55, 8.27], "Y91": [2.95, 5.94, 0.39], "Y92": [11.67, 0.2, 2.39], "Y93": [2.51, 8.91, 2.22], "Y94": [10.78, 11.05, 10.46], "Y95": [3.64, 2.83, 10.08], "Y96": [8.29, 11.86, 4.87], "Y97": [7.64, 6.74, 7.28], "Y98": [2.63, 3.6, 3.69], "Y99": [5.28, 8.99, 0.15], "Y100": [8.83, 2.24, 2.2], "Y101": [10.34, 5.51, 5.44], "Y102": [4.73, 1.3, 5.06], "Y103": [2.81, -0.21, 11.18], "Y104": [8.48, 10.14, 1.53], "Al105": [5.47, 3.79, 1.54]}}, "gap_in_hse06_ev": 5.22, "gap_in_r2scan_ev": 4.22, "levels": [{"charges": "+1/0", "above_valence_edge_in_hse06_ev": 0.56, "below_conduction_edge_in_hse06_ev": 4.66, "above_valence_edge_in_r2scan_ev": -0.08, "notes_on_hse06": ["Here the spin changes on the atoms beside the Al, and hardly on the Al itself."]}, {"charges": "0/−1", "above_valence_edge_in_hse06_ev": 4.69, "below_conduction_edge_in_hse06_ev": 0.53, "above_valence_edge_in_r2scan_ev": 3.91, "notes_on_hse06": ["Here a carrier lies mainly on the film's atoms beyond the defect's first neighbours at charge −1, in a trap that the film has anyway or that the defect made."]}], "vertical_levels": [{"from_charge": "+1", "to_charge": "0", "above_valence_edge_in_hse06_ev": 2.42, "below_conduction_edge_in_hse06_ev": 2.8}], "gained_by_the_glass_itself_in_r2scan_ev": 0.02, "states_in_hse06": [{"charge": "+1", "unpaired_electrons": 1, "carriers": "on or beside the defect", "lowest_of_the_charges_tried_at_fermi_levels": "below 0.56 eV", "formation_energy_in_r2scan_ev": 2.58, "correction_included_in_hse06_ev": -0.05, "bonds_of_the_added_Al": "O at 1.82, O at 1.85, O at 1.86, O at 1.93, O at 1.94 Å", "atoms_with_most_spin": [{"atom": "O25", "spin": 0.61, "from_the_added_atom_angstrom": 1.9, "bonds": "Al at 1.94, Y at 2.35, Y at 2.43, Y at 2.61 Å"}, {"atom": "O39", "spin": 0.33, "from_the_added_atom_angstrom": 1.9, "bonds": "Al at 1.93, Y at 2.25, Y at 2.29, Y at 2.35 Å"}], "other_minima": [{"uncorrected_energy_over_this_in_hse06_ev": -0.21, "unpaired_electrons": 1, "carriers": "some trapped elsewhere in the film"}, {"uncorrected_energy_over_this_in_hse06_ev": 0.48, "unpaired_electrons": 1, "carriers": "some trapped elsewhere in the film"}], "unpaired_electrons_tried_in_either_method": [1], "starts": {"HSE06": 5, "r²SCAN": 13}, "largest_force_ev_per_angstrom": 0.011, "relaxed_positions_of_atoms_that_moved_over_0.15_angstrom": {"O7": [9.1, 0.61, 0.72], "O8": [3.28, 8.08, 4.18], "O25": [4.21, 4.63, 1.94], "O26": [6.84, 2.61, 1.0], "O34": [3.66, 5.23, 4.75], "O39": [4.84, 4.37, 11.32], "O40": [4.24, 2.08, 3.29], "O51": [6.62, 4.84, 2.94], "O57": [1.98, 3.99, 11.15], "O60": [3.95, 1.42, 0.27], "Y98": [2.68, 3.44, 3.69], "Al105": [5.99, 4.19, 1.31]}}, {"charge": "0", "unpaired_electrons": 0, "lowest_of_the_charges_tried_at_fermi_levels": "above 0.56 eV and below 4.69 eV", "formation_energy_in_r2scan_ev": 2.5, "bonds_of_the_added_Al": "O at 1.78, O at 1.78, O at 1.79, O at 1.80 Å", "other_minima": [{"uncorrected_energy_over_this_in_hse06_ev": 0.05, "unpaired_electrons": 0}], "unpaired_electrons_tried_in_either_method": [0], "starts": {"HSE06": 3, "r²SCAN": 15}, "largest_force_ev_per_angstrom": 0.014, "relaxed_positions_of_atoms_that_moved_over_0.15_angstrom": {"O2": [3.25, 0.14, 6.52], "O3": [8.38, 4.82, 6.35], "O8": [3.3, 8.06, 4.23], "O9": [7.39, 13.41, 3.49], "O10": [1.17, 9.68, 11.2], "O17": [6.49, 7.34, 3.96], "O20": [7.97, 2.96, 9.4], "O25": [3.32, 4.96, 2.27], "O26": [7.31, 2.91, 0.76], "O39": [5.0, 4.35, 11.35], "O40": [4.19, 2.08, 3.29], "O42": [10.4, 3.69, 1.01], "O44": [7.33, 5.47, 11.76], "O50": [6.62, 11.11, 0.57], "O51": [6.44, 4.85, 2.76], "O61": [0.88, 2.14, 3.21], "O63": [-0.12, 1.41, 9.03], "Y64": [9.59, 3.7, 7.94], "Y66": [4.59, 6.32, 3.38], "Y67": [7.29, 3.78, 4.63], "Y69": [7.83, 6.73, 2.3], "Y70": [6.34, 4.92, 9.6], "Y71": [1.82, -1.35, 5.69], "Y75": [4.99, 0.54, 2.04], "Y83": [-0.21, 5.41, 2.18], "Y93": [2.58, 8.84, 2.33], "Y95": [3.75, 2.8, 10.21], "Y100": [8.96, 2.31, 2.19], "Y102": [4.62, 1.22, 5.18], "Al105": [6.25, 4.3, 1.07]}}, {"charge": "−1", "unpaired_electrons": 1, "carriers": "some trapped elsewhere in the film", "lowest_of_the_charges_tried_at_fermi_levels": "above 4.69 eV", "formation_energy_in_r2scan_ev": 6.4, "correction_included_in_hse06_ev": 0.22, "bonds_of_the_added_Al": "O at 1.76, O at 1.79, O at 1.79, O at 1.80 Å", "atoms_with_most_spin": [{"atom": "Y77", "spin": 0.21, "from_the_added_atom_angstrom": 4.7, "bonds": "O at 2.17, O at 2.27, O at 2.29, O at 2.30, O at 2.32, O at 2.69, O at 2.99 Å"}, {"atom": "Y74", "spin": 0.2, "from_the_added_atom_angstrom": 7.2, "bonds": "O at 2.18, O at 2.26, O at 2.31, O at 2.37, O at 2.37, O at 2.43 Å"}, {"atom": "Y99", "spin": 0.14, "from_the_added_atom_angstrom": 5.1, "bonds": "O at 2.29, O at 2.29, O at 2.32, O at 2.34, O at 2.34, O at 2.45 Å"}], "other_minima": [{"uncorrected_energy_over_this_in_hse06_ev": 0.14, "unpaired_electrons": 1}, {"uncorrected_energy_over_this_in_hse06_ev": 0.37, "unpaired_electrons": 1}, {"uncorrected_energy_over_this_in_hse06_ev": 0.52, "unpaired_electrons": 1}], "unpaired_electrons_tried_in_either_method": [1], "starts": {"HSE06": 4, "r²SCAN": 20}, "largest_force_ev_per_angstrom": 0.028, "relaxed_positions_of_atoms_that_moved_over_0.15_angstrom": {"O2": [3.24, 0.16, 6.52], "O8": [3.4, 8.12, 4.25], "O10": [1.16, 9.69, 11.22], "O17": [6.5, 7.27, 3.96], "O25": [3.27, 4.95, 2.28], "O26": [7.0, 2.61, 0.92], "O33": [5.92, 7.27, 10.06], "O39": [4.96, 4.33, 11.4], "O40": [4.18, 2.11, 3.32], "O43": [6.08, 0.34, 9.09], "O44": [7.36, 5.25, 11.86], "O50": [6.6, 11.1, 0.67], "O51": [6.4, 4.78, 2.8], "O61": [0.85, 2.1, 3.2], "Y65": [5.94, 9.21, 4.73], "Y66": [4.6, 6.27, 3.36], "Y67": [7.32, 3.77, 4.67], "Y75": [5.01, 0.61, 2.04], "Y77": [8.17, 7.75, 10.42], "Y79": [4.31, 10.97, 8.14], "Y83": [-0.22, 5.41, 2.18], "Y85": [9.17, 4.82, -0.55], "Y89": [10.9, 2.23, 4.87], "Y93": [2.62, 8.84, 2.32], "Y95": [3.73, 2.8, 10.2], "Y96": [8.15, 11.79, 4.83], "Y102": [4.65, 1.24, 5.2], "Al105": [6.18, 4.16, 1.13]}}]}